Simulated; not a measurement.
{"formula": "Li3Sb", "space_group": "Fm-3m", "property": "effective masses", "method": {"name": "r²SCAN without spin–orbit coupling or phonons, as the bare bands' conductivity masses, averaged over each edge's carriers at 300 K", "program": "The DFT code and BoltzTraP2 26.3.1", "known_error": "In our tests against HSE06 with spin–orbit coupling, r²SCAN's mean masses were 8% off for the electrons of 12 semiconductors and 13% off for the holes of nine, which were mostly too light."}, "notes": ["The distance to the next band is the least at one k-point, among the states within 0.1 eV of the edge.", "Spin–orbit coupling on its heavy atoms can change the masses markedly.", "Coordinates of k are in the reciprocal axes of the conventional cell.", "The remaining notes are on the crystal's structure and ground state.", "A real form can lie above another if it is made at high pressure or temperature. DFT can also misrank two forms, as r²SCAN puts rutile above anatase, and hcp Co above bcc.", "With spin–orbit coupling a gap in r²SCAN is usually too narrow, so it needn't be nearer the real one than the gap without."], "caution": "Some of these results are doubtful; see the notes after them.", "values": {"electron_mass_mₑ": 0.36, "electron_density_of_states_mass_mₑ": 0.81, "effective_density_of_conduction_states_at_300_K_per_cm3": 1.8e+19, "conduction_bottom_at": "X", "distance_to_the_next_conduction_band_eV": 2.23, "hole_mass_mₑ": 0.36, "hole_density_of_states_mass_mₑ": 2.8, "effective_density_of_valence_states_at_300_K_per_cm3": 1.2e+20, "valence_top_at": "near k = (0.12, 0.12, 0)", "distance_to_the_next_valence_band_eV": 0.0}, "structure": {"cell": {"a": 6.546}, "sites": [["Li", "4a", 0, 0, 0], ["Li", "8c", 0.25, 0.25, 0.25], ["Sb", "4b", 0.5, 0.5, 0.5]], "relaxed_in": "r²SCAN", "starting_structure": "a measured one from the Crystallography Open Database"}, "ground_state": {"method": "r²SCAN", "program": "dft", "energy_above_hull_meV_per_atom": 10, "magnetic_order": "none"}, "notes_on_the_results": {"notes": ["The valence band comes within 0.02 eV of its top at Γ too.", "HSE06 puts the valence top near k = (0.18, 0.18, 0), so the holes' masses may differ from these.", "The remaining notes are on the crystal's structure and ground state.", "The crystal lies 10 meV per atom above another structure of this formula, a measured one (COD 1010289) in space group P6_3/mmc.", "Without spin–orbit coupling, a narrow gap in r²SCAN of a compound of Sb, Te, Hg or Tl can be too wide as well as too narrow."]}, "run_times": {"this_property": ["r²SCAN single point with band energies, 7 runs (4 atoms, 5×5×5 k-mesh): from 4 s (bands at 125 k-points) to 7 s (bands at 320 k-points) on 4 vCPUs (AMD EPYC), summing to 35 s.", "BoltzTraP2, band interpolation and Boltzmann transport (4 atoms, 4 bands, 588 irreducible k-points): 27 s on 4 vCPUs (Intel Xeon).", "Together these used 4.1 vCPU-minutes."]}}